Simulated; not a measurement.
{"formula": "Mg2Si2AsP3", "space_group": "C2", "property": "surface energy and band edges", "of": {"face": "(1 0 0)", "termination": "half a plane of P, with MgSi at 1.26 Å beneath it as cut"}, "method": {"name": "r²SCAN on a slab, with HSE06 for the band edges that are marked so", "program": "dft", "known_error": "In our tests on ten faces, ionisation energies were on average 0.4 eV off in HSE06 and 0.8 in r²SCAN, and up to 1.1 and 1.7 too low (MgO), and seven faces' affinities 0.3 and 0.4 eV off on average, and up to 0.9 and 1.2; the surface energy is untested."}, "notes": ["The band edges are the crystal's own, and leave out the face's states in the gap.", "The cut leaves half of one plane on each side, and a face that ends in a whole plane can have very different values.", "The cut breaks 6.0 Mg–P (2.55 to 2.56 Å) and 6.0 Si–P (2.26 Å) bonds per nm², for the two new faces together.", "The slab is bare and stoichiometric. A learned potential (PET-OMat) chose its cut and starting positions, from which r²SCAN relaxed it, with its middle held. A reconstruction may have been missed.", "The remaining notes are on the crystal's structure and ground state.", "The gap in r²SCAN is typically 20 to 30% too narrow, by our tests."], "caution": "Some of these results are doubtful; see the notes after them.", "structure": {"cell": {"a": 11.771, "b": 5.752, "c": 5.788, "beta": 118.86}, "sites": [["Mg", "4c", 0.129, 0, 0.8723], ["Si", "4c", 0.127, 0.512, 0.3821], ["As", "2a", 0, 0.2937, 0], ["P", "2b", 0, 0.7171, 0.5], ["P", "4c", 0.2502, 0.2594, 0.7063]], "relaxed_in": "r²SCAN", "starting_structure": "a calculated one from the Open Quantum Materials Database", "slab": {"atoms": 64, "thickness_A": 20.6, "surface_cell": {"a": 5.75, "b": 11.58, "gamma": 90.0}}}, "values": {"surface_energy_J_per_m2": 1.2, "ionisation_energy_eV": 5.82, "electron_affinity_eV": 4.24, "ionisation_energy_hse06_eV": 6.08, "electron_affinity_hse06_eV": 4.15, "gap_at_face_eV": 0.32, "filled_surface_states_above_valence_top_eV": 0.84, "empty_surface_states_below_conduction_bottom_eV": 0.41, "tensile_surface_stress_averaged_over_directions_N_per_m": 1.3, "outer_atoms_move_out_from_slab_middle_A": {"P": {"least": -0.02, "greatest": 0.08}}}, "ground_state": {"method": "r²SCAN", "program": "dft", "energy_above_hull_meV_per_atom": 3, "magnetic_order": "none"}, "notes_on_the_results": {"notes": ["Relaxing forms new P–P bonds of 2.30 Å.", "It moves Si atoms by up to 1.2 Å, so the values are of a face that has rearranged, and may no longer end as it was cut.", "The face's states suggest that broken Si–P bonds are left dangling, and a face that rebonds can have a far lower energy and other band edges.", "Another cut of this face gives 1.1 J/m², as the mean of its two sides.", "Another cut of this face, which the learned potential puts about as low or lower, wasn't calculated to the end or failed a check."]}, "run_times": {"this_property": ["The learned potential PET-OMat, first guess at the structure, which DFT may not use (8 atoms): 11 s on 4 vCPUs (AMD EPYC).", "The learned potential PET-OMat, screening and relaxations of candidate slabs, 3 runs (at most 128 atoms): from 48 s (1 face) to 5.0 min (15 faces) on 16 vCPUs, summing to 6.7 min.", "r²SCAN relaxation in a fixed cell, 8 runs (cell with vacuum): from 26 s (48 atoms, 6 k-points, 6 steps) to 74 s (72 atoms, 6 k-points, 6 steps) on 16 vCPUs (AMD EPYC), summing to 6.6 min.", "r²SCAN single point, 21 runs: from 11 s (16 atoms, 105 k-points) to 1.7 min (32 atoms, 100 k-points, cell with vacuum) on 16 vCPUs, summing to 13 min.", "r²SCAN single point, 6 runs: from 10 s (8 atoms, 80 k-points) to 20 s (8 atoms, 180 k-points) on 4 vCPUs (AMD EPYC), summing to 87 s.", "r²SCAN single point with band energies, 4 runs (cell with vacuum): from 74 s (64 atoms, 8 k-points, bands at 18 k-points) to 2.1 min (64 atoms, 15 k-points, bands at 22 k-points) on 16 vCPUs (AMD EPYC), summing to 6.7 min.", "r²SCAN single point with band energies, 2 runs (8 atoms, bands at 1 k-point): 7 s (60 k-points) and 7 s (48 k-points) on 4 vCPUs (AMD EPYC).", "HSE06 single point with band energies (8 atoms, 60 k-points, bands at 4 k-points): 19 s on 16 vCPUs (AMD EPYC).", "HSE06 single point, 4 runs (48 atoms, 6 k-points, cell with vacuum): 15 to 36 min each on 16 vCPUs (AMD EPYC), summing to 1.9 h.", "Together these used 39 vCPU-hours.", "These runs were for 6 cuts of its faces together."]}}